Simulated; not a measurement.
{"material": "Pa-3 CuS₂(100) on I4/mcm CuAl₂(110)", "family": "joints between two conductors", "design": {"substrate": "CuAl2", "film": "CuS2", "fit": 1}, "method": "One abrupt interface between two stoichiometric slabs in vacuum, at 0 K, with the film strained to the substrate. Indices are on the axes of each space group's standard setting. Each crystal was relaxed beforehand in r²SCAN+rVV10 in VASP. The learned potential PET-MAD ranked its faces and endings, and with D3 chose the arrangement, and but for magnetic metals and some other magnets set the film's thinning and inner displacements and each slab's far face, which DFT holds as they are. r²SCAN+rVV10 in our DFT code (PAW, 480 eV, dipole correction) relaxed up to 6 Å on each side of the interface, and the same atoms of each slab alone, for up to three pairs of endings. The values are those of the pair with the highest work of separation less the cost of its two cuts, which is the potential's less what the bare slabs gain in DFT.", "check_against_measurements": {"summary": "The works were compared with published values for 30 pairs. The 6 pairs of solid elements, whose values rest on estimated surface energies, were 0.27 J/m² off (root mean square), but the 24 of a metal on a carbide, nitride or boride, mostly measured as liquid drops and then raised by 28% (the median by which the solid metals' calculated surface energies exceed their liquids' measured surface tensions), were 1.3 J/m² too high on average, and their differences hardly beat predicting none (1.15 against 1.26 J/m²). The work functions of 41 faces, nearly all of elements, were 0.31 eV off, and 0.11 eV too low on average. Works between other compounds, and the distance, are unchecked. About a fifth of the library was added after this comparison: most of its magnets, ordered alloys and semimetals, every crystal of over 24 atoms, and those with Pr, Nd or a noble gas.", "properties": {"work of separation": {"bar": "missed, with an error in a change of 1.18 J/m², against a bar of 0.45 and 1.44 for predicting no change", "least_change_taken_as_resolved": "1.45 J/m²"}, "contact potential": {"bar": "missed, with an error in a change of 0.41 eV, against a bar of 0.30 and 0.82 for predicting no change", "least_change_taken_as_resolved": "0.45 eV"}}}, "warnings": ["Nothing tests how far the two crystals would react in time, or whether this interface could be grown. Other faces, endings or oxygen contents can give very different values."], "caution": "Some of these results are doubtful; see the notes after them.", "substrate": {"formula": "CuAl2", "space_group": "I4/mcm", "lattice_lengths_A": [5.99, 5.99, 4.791], "face": "(110)", "cells_in_the_ending": 1, "outer_planes_before_relaxing": "Al₂, Al at 1.3 Å, Cu₂ at 2.1 Å, Al at 2.9 Å", "on_the_relaxed_bare_face": "each element's outermost atom lies at a depth of 0.0 Å for Al and 2.2 Å for Cu", "bare_work_function_eV": 4.51}, "film": {"formula": "CuS2", "space_group": "Pa-3", "lattice_lengths_A": [5.761, 5.761, 5.761], "face": "(100)", "cells_in_the_ending": 1, "outer_planes_before_relaxing": "S₂, Cu₂ at 0.6 Å, S₂ at 1.2 Å, S₂ at 2.9 Å", "on_the_relaxed_bare_face": "each element's outermost atom lies at a depth of 0.0 Å for S and 0.8 Å for Cu", "note": "The lattice lengths are the unstrained crystal's, and the bare levels the strained film's.", "bare_work_function_eV": 5.35}, "fit": "3 cells of CuS₂(100) on 5 of CuAl₂(110), with [011] along [1-13], in 101.5 Å² and 162 atoms; the film is strained by +2.6% and −0.7% in the plane and −0.7% along its normal", "values": {"work_of_separation_J_per_m2": 2.77, "shortest_distance_across_A": 2.19, "contact_potential_eV": 0.84}, "standard_errors": {}, "definitions": {"work_of_separation_J_per_m2": "The energy to part the interface into two relaxed slabs, with the film still strained.", "shortest_distance_across_A": "The shortest distance between an atom of the substrate and one of the film.", "contact_potential_eV": "The film's work function less the substrate's, on the bare faces that join."}, "search": ["the learned potential PET-MAD, with D3's dispersion, relaxed 32 placings of 2 pairs of endings, and has a work of separation of 2.99 J/m² for this one", "CuAl₂ ends, before relaxing and in one cell of its face, in Al₂, Al at 1.3 Å, Cu₂ at 2.1 Å, Al at 2.9 Å", "CuS₂ ends, before relaxing and in one cell of its face, in S₂, Cu₂ at 0.6 Å, S₂ at 1.2 Å, S₂ at 2.9 Å"], "other_endings": [], "bonding": "shortest distance across 2.19 Å (S–Al, the film's atom first); contacts within 1.17 times their covalent radii and 0.7 Å of both atoms' shortest: S–Al 27.6 per nm² at 2.19–2.54 Å, Cu–Al 3.0 per nm² at 2.56–2.68 Å", "structure": {"cell_A": [[7.187, 4.236, 0.0], [-9.582, 8.471, 0.0], [0.0, 0.0, 35.84]], "symbols": "Al Cu Cu Al Al Al Al Cu Cu Al Al Al Al Cu Cu Al Al Al Al Cu Cu Al Al Al Al Cu Cu Al Al Al Al Cu Cu Al Al Al Al Cu Cu Al Al Al Al Cu Cu Al Al Al Al Cu Cu Al Al Al Al Cu Cu Al Al Al Al Cu Cu Al Al Al Al Cu Cu Al Al Al Al Cu Cu Al Al Al Al Cu Cu Al Al Al Al Cu Cu Al Al Al S S Cu Cu S S S S Cu Cu S S S S Cu Cu S S S S Cu Cu S S S S Cu Cu S S S S Cu Cu S S S S Cu Cu S S S S Cu Cu S S S S Cu Cu S S S S Cu Cu S S S S Cu Cu S S S S Cu Cu S S", "substrate_atoms": 90, "positions_from_the_learned_potential_A": [[-7.19, 6.36, 6.51], [-8.39, 8.47, 6.95], [-5.99, 8.47, 6.95], [-2.4, 10.59, 7.66], [-7.19, 7.72, 9.05], [-0.0, 9.23, 9.06], [-2.4, 10.59, 10.39], [-5.99, 8.47, 11.14], [-8.38, 8.47, 11.14], [-7.19, 6.35, 11.91], [-2.38, 11.91, 13.19], [-2.42, 9.2, 13.27], [0.01, 10.55, 14.57], [-8.41, 8.48, 15.28], [-6.03, 8.44, 15.33], [-2.46, 10.65, 15.88], [-7.26, 7.06, 17.22], [-5.98, 5.41, 18.77], [2.39, 6.36, 6.51], [1.2, 8.47, 6.95], [-3.59, 4.24, 6.95], [-0.0, 6.35, 7.66], [2.39, 7.72, 9.05], [2.39, 4.99, 9.06], [0.0, 6.35, 10.39], [-3.59, 4.24, 11.14], [1.2, 8.47, 11.14], [2.4, 6.35, 11.91], [0.01, 7.75, 13.31], [-0.04, 5.05, 13.23], [2.44, 6.41, 14.65], [1.24, 8.5, 15.44], [-3.57, 4.17, 15.71], [0.02, 6.41, 15.94], [2.84, 6.92, 17.72], [3.77, 3.91, 17.59], [-2.4, 6.36, 6.51], [-3.59, 8.47, 6.95], [-1.2, 8.47, 6.95], [-4.79, 6.35, 7.66], [-2.4, 7.72, 9.05], [-2.4, 4.99, 9.06], [-4.79, 6.35, 10.39], [-1.2, 8.47, 11.14], [-3.59, 8.47, 11.14], [-2.4, 6.35, 11.91], [-4.79, 7.68, 13.26], [-4.76, 4.95, 13.32], [-2.44, 6.37, 14.63], [-3.64, 8.52, 15.49], [-1.23, 8.53, 15.46], [-4.77, 6.36, 16.1], [-2.74, 8.5, 17.9], [-2.14, 5.29, 17.61], [-4.79, 10.59, 6.51], [3.59, 4.24, 6.95], [5.99, 4.24, 6.95], [2.4, 2.12, 7.66], [4.79, 3.49, 9.05], [-4.79, 9.23, 9.06], [2.4, 2.12, 10.39], [5.99, 4.24, 11.14], [3.59, 4.24, 11.14], [-4.79, 10.59, 11.91], [2.37, 3.47, 13.2], [-7.18, 9.24, 13.21], [-4.83, 10.59, 14.49], [3.59, 4.25, 15.19], [5.96, 4.22, 15.21], [2.27, 2.16, 15.86], [-3.98, 11.04, 19.22], [-5.08, 9.87, 17.14], [-0.0, 2.12, 6.51], [-1.2, 4.24, 6.95], [1.2, 4.24, 6.95], [-2.4, 2.12, 7.66], [-0.0, 3.49, 9.05], [-0.0, 0.75, 9.06], [-2.4, 2.12, 10.39], [1.2, 4.24, 11.14], [-1.2, 4.24, 11.14], [0.0, 2.12, 11.91], [-2.39, 3.57, 13.34], [4.79, 5.1, 13.17], [-0.07, 2.14, 14.58], [-1.17, 4.27, 15.57], [1.19, 4.3, 15.27], [-2.29, 2.04, 16.05], [0.12, 3.53, 17.6], [1.25, 1.37, 18.63], [1.05, 8.04, 29.33], [-1.28, 10.38, 29.31], [-0.6, 4.66, 28.53], [-2.51, 8.45, 28.52], [-0.48, 7.19, 28.26], [1.81, 4.8, 28.24], [2.52, 7.66, 26.36], [0.21, 10.02, 26.36], [-3.43, 5.53, 25.86], [0.15, 7.6, 25.87], [-2.22, 7.61, 25.25], [0.09, 5.22, 25.24], [0.91, 8.03, 23.41], [-1.5, 10.41, 23.56], [-0.62, 4.86, 23.07], [-2.61, 8.3, 23.04], [-0.62, 7.16, 22.28], [1.68, 4.88, 22.39], [2.31, 7.85, 19.68], [0.25, 10.17, 20.69], [-3.27, 5.08, 20.42], [-0.05, 7.89, 20.26], [-0.77, 7.31, 18.08], [1.83, 4.89, 18.41], [-0.55, 2.39, 29.33], [-2.88, 4.73, 29.31], [4.99, 3.25, 28.53], [3.08, 7.04, 28.52], [5.11, 5.77, 28.26], [-2.18, 11.86, 28.24], [0.93, 2.02, 26.36], [-1.38, 4.37, 26.36], [2.16, 4.12, 25.86], [-1.45, 1.96, 25.87], [3.37, 6.2, 25.25], [5.68, 3.81, 25.24], [-0.77, 2.47, 23.54], [-2.98, 4.81, 23.45], [4.92, 3.47, 22.99], [2.93, 6.91, 23.07], [4.93, 5.94, 22.33], [-2.32, 11.9, 22.43], [0.82, 1.98, 20.72], [-1.24, 4.43, 19.5], [2.06, 3.85, 20.42], [-1.4, 2.32, 20.35], [4.89, 5.78, 18.35], [-2.11, 11.99, 18.31], [-4.54, 9.45, 29.33], [2.71, 3.32, 29.31], [-6.19, 6.07, 28.53], [1.48, 1.39, 28.52], [-6.07, 8.6, 28.26], [-3.78, 6.21, 28.24], [-3.07, 9.07, 26.36], [4.21, 2.96, 26.36], [-1.83, 11.18, 25.86], [-5.44, 9.02, 25.87], [-7.81, 9.03, 25.25], [-5.5, 6.63, 25.24], [-4.7, 9.41, 23.58], [2.54, 3.43, 23.57], [-6.2, 6.17, 22.93], [1.32, 1.27, 22.97], [-6.2, 8.56, 22.48], [-3.78, 6.26, 22.23], [-3.04, 9.14, 20.1], [4.2, 3.2, 20.77], [-1.74, 11.09, 20.44], [-5.33, 9.35, 20.64], [-6.32, 8.72, 18.7], [-3.93, 6.53, 18.39]], "relaxed_positions_A": [[-7.19, 6.36, 6.51], [-8.39, 8.47, 6.95], [-5.99, 8.47, 6.95], [-2.4, 10.59, 7.66], [-7.19, 7.72, 9.05], [-0.0, 9.23, 9.06], [-2.4, 10.59, 10.39], [-5.99, 8.47, 11.14], [-8.38, 8.47, 11.14], [-7.19, 6.35, 11.91], [-2.39, 11.92, 13.2], [-2.43, 9.21, 13.28], [0.0, 10.56, 14.6], [-8.42, 8.47, 15.3], [-6.04, 8.45, 15.38], [-2.48, 10.65, 16.0], [-7.25, 7.08, 17.29], [-5.97, 5.51, 18.92], [2.39, 6.36, 6.51], [1.2, 8.47, 6.95], [-3.59, 4.24, 6.95], [-0.0, 6.35, 7.66], [2.39, 7.72, 9.05], [2.39, 4.99, 9.06], [0.0, 6.35, 10.39], [-3.59, 4.24, 11.14], [1.2, 8.47, 11.14], [2.4, 6.35, 11.91], [-0.01, 7.73, 13.32], [-0.04, 5.0, 13.26], [2.41, 6.41, 14.7], [1.22, 8.49, 15.44], [-3.58, 4.16, 15.72], [0.0, 6.43, 16.05], [2.82, 6.9, 17.74], [3.73, 3.91, 17.63], [-2.4, 6.36, 6.51], [-3.59, 8.47, 6.95], [-1.2, 8.47, 6.95], [-4.79, 6.35, 7.66], [-2.4, 7.72, 9.05], [-2.4, 4.99, 9.06], [-4.79, 6.35, 10.39], [-1.2, 8.47, 11.14], [-3.59, 8.47, 11.14], [-2.4, 6.35, 11.91], [-4.81, 7.7, 13.28], [-4.76, 4.97, 13.34], [-2.42, 6.35, 14.67], [-3.64, 8.51, 15.51], [-1.25, 8.53, 15.43], [-4.79, 6.35, 16.11], [-2.61, 8.48, 17.93], [-2.13, 5.26, 17.7], [-4.79, 10.59, 6.51], [3.59, 4.24, 6.95], [5.99, 4.24, 6.95], [2.4, 2.12, 7.66], [4.79, 3.49, 9.05], [-4.79, 9.23, 9.06], [2.4, 2.12, 10.39], [5.99, 4.24, 11.14], [3.59, 4.24, 11.14], [-4.79, 10.59, 11.91], [2.35, 3.45, 13.22], [-7.17, 9.21, 13.24], [-4.83, 10.58, 14.51], [3.57, 4.26, 15.24], [5.95, 4.2, 15.22], [2.24, 2.15, 15.95], [-3.98, 11.06, 19.28], [-5.1, 9.86, 17.2], [-0.0, 2.12, 6.51], [-1.2, 4.24, 6.95], [1.2, 4.24, 6.95], [-2.4, 2.12, 7.66], [-0.0, 3.49, 9.05], [-0.0, 0.75, 9.06], [-2.4, 2.12, 10.39], [1.2, 4.24, 11.14], [-1.2, 4.24, 11.14], [0.0, 2.12, 11.91], [-2.4, 3.56, 13.36], [4.78, 5.07, 13.2], [-0.06, 2.13, 14.6], [-1.17, 4.26, 15.63], [1.18, 4.29, 15.3], [-2.27, 2.02, 16.1], [0.19, 3.54, 17.65], [1.28, 1.38, 18.75], [1.03, 8.04, 29.42], [-1.3, 10.38, 29.4], [-0.62, 4.67, 28.62], [-2.54, 8.46, 28.62], [-0.51, 7.19, 28.36], [1.79, 4.81, 28.34], [2.5, 7.67, 26.46], [0.19, 10.03, 26.46], [-3.45, 5.54, 25.95], [0.12, 7.61, 25.96], [-2.24, 7.62, 25.34], [0.07, 5.22, 25.34], [0.89, 8.02, 23.53], [-1.51, 10.42, 23.66], [-0.63, 4.85, 23.16], [-2.61, 8.3, 23.13], [-0.62, 7.16, 22.38], [1.69, 4.91, 22.5], [2.33, 7.91, 19.69], [0.25, 10.15, 20.84], [-3.23, 5.08, 20.49], [0.0, 7.84, 20.35], [-0.72, 7.22, 18.22], [1.84, 4.89, 18.53], [-0.57, 2.4, 29.42], [-2.9, 4.74, 29.4], [4.97, 3.26, 28.62], [3.05, 7.05, 28.62], [5.08, 5.78, 28.36], [-2.2, 11.86, 28.34], [0.91, 2.02, 26.46], [-1.41, 4.38, 26.46], [2.14, 4.13, 25.95], [-1.47, 1.96, 25.96], [3.35, 6.21, 25.34], [5.66, 3.81, 25.34], [-0.78, 2.48, 23.62], [-2.98, 4.81, 23.52], [4.93, 3.45, 23.1], [2.95, 6.95, 23.15], [4.94, 5.94, 22.41], [-2.32, 11.91, 22.51], [0.85, 1.97, 20.83], [-1.25, 4.37, 19.57], [2.08, 3.88, 20.54], [-1.39, 2.25, 20.41], [4.88, 5.76, 18.39], [-2.1, 12.02, 18.4], [-4.56, 9.46, 29.42], [2.69, 3.33, 29.4], [-6.21, 6.08, 28.62], [1.46, 1.4, 28.62], [-6.1, 8.61, 28.36], [-3.8, 6.22, 28.34], [-3.09, 9.08, 26.46], [4.18, 2.97, 26.46], [-1.85, 11.19, 25.95], [-5.47, 9.02, 25.96], [-7.83, 9.03, 25.34], [-5.52, 6.64, 25.34], [-4.7, 9.4, 23.7], [2.54, 3.45, 23.67], [-6.18, 6.17, 23.06], [1.34, 1.26, 23.06], [-6.17, 8.55, 22.56], [-3.76, 6.28, 22.29], [-3.0, 9.14, 20.11], [4.22, 3.17, 20.87], [-1.73, 11.09, 20.52], [-5.28, 9.3, 20.71], [-6.3, 8.72, 18.8], [-3.9, 6.57, 18.36]], "largest_force_eV_per_A": 0.025}, "notes_on_the_results": {"warnings": ["The joined cell has rearranged, moving an atom of Al in CuAl₂ by 2.2 Å and an atom of S in CuS₂ by 2.2 Å, and another search could end elsewhere.", "The crystals have begun to react or mix, and the values include that. These atoms have lost at least half of their shortest bonds to their own crystal, and are bonded to the other: 1 Al of CuAl₂ (from Cu to S) and 12 S of CuS₂ (from S to Al)."]}, "run_times": ["structure search with the learned potential PET-MAD and D3 (162 atoms): 502 s on 16 vCPUs (AMD EPYC).", "r²SCAN+rVV10 relaxation of a slab in our DFT code, 3 runs (72 to 162 atoms): 41 to 206 s each on 16 vCPUs (AMD EPYC).", "r²SCAN+rVV10 single point of a slab in our DFT code, 3 runs (72 to 162 atoms): 67 to 294 s each on 16 vCPUs (AMD EPYC)."]}